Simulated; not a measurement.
{"formula": "Ag2V4O11", "space_group": "C2/m", "property": "spin–orbit splittings at the band edges", "method": {"name": "r²SCAN with spin–orbit coupling", "program": "dft", "known_error": "In our tests on 11 semiconductors with no atom heavier than tellurium, r²SCAN's split-off energies were typically 5% under the measured ones (in Carrier and Wei, arXiv:cond-mat/0403409), while its gaps are usually too narrow, and its spin splittings have had only one test against measurement (Sakano et al., arXiv:1205.3005)."}, "notes": ["The bands, and so the gap, were made self-consistent with spin–orbit coupling, with no atom moved.", "The crystal has an inversion, which with time reversal keeps every level twofold, so no band's spins are split.", "Coordinates of k are in the reciprocal axes of the conventional cell.", "The remaining notes are on the crystal's structure and ground state.", "r²SCAN puts Cu's and Ag's filled d levels too high, so such a compound's gap is typically 0.8 to 1.5 eV too narrow, and can close."], "values": {"r²SCAN_gap_without_the_coupling_eV": 0.82, "r²SCAN_gap_with_the_coupling_eV": 0.79, "valence_top_at": "near k = (0.99, 0.29, −0.5)", "conduction_bottom_at": "zone-boundary point k = (0, 0, 0.5)", "valence_spin_splitting_meV": 0, "valence_spin_splitting_coefficient_α_eV_Å": 0, "conduction_spin_splitting_meV": 0, "conduction_spin_splitting_coefficient_α_eV_Å": 0}, "measured": ["Measured on V4Ag2O11 (C2/m): band gap 2.0 eV (nanostructure, diffuse reflectance)."], "structure": {"cell": {"a": 15.269, "b": 3.542, "c": 9.444, "beta": 127.24}, "sites": [["Ag", "4i", 0.1166, 0, 0.725], ["V", "4i", 0.1461, 0, 0.1497], ["V", "4i", 0.3662, 0, 0.5776], ["O", "2a", 0, 0, 0], ["O", "4i", 0.1653, 0, 0.4093], ["O", "4i", 0.178, 0, 0.0167], ["O", "4i", 0.3186, 0, 0.3582], ["O", "4i", 0.3465, 0, 0.7821], ["O", "4i", 0.5006, 0, 0.312]], "relaxed_in": "r²SCAN", "starting_structure": "a measured one from the Crystallography Open Database"}, "ground_state": {"method": "r²SCAN", "program": "dft", "energy_above_hull_meV_per_atom": 4, "magnetic_order": "none"}, "notes_on_the_results": {"notes": ["Without the coupling, neither edge is a threefold level that lies clear of the other bands, so no split-off energy is given."]}, "run_times": {"this_property": ["r²SCAN+SOC single point with band energies (17 atoms, 81 k-points, with a search for the band edges): 6.5 min on 16 vCPUs (Intel Xeon)."]}}